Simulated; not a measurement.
{"formula": "BaMgSi2", "space_group": "Pnma", "property": "plasma frequency and Fermi velocity", "method": {"name": "r²SCAN", "program": "The DFT code and BoltzTraP2 26.3.1", "known_error": "In our tests on 28 metals, its plasma frequencies missed the measured ones by 13% in the median and were mostly too high, most of all in the magnets Fe and FeSn, at 1.7 and 2.6 times the measured."}, "notes": ["BoltzTraP2 interpolated the bands from 2283 irreducible k-points. The sums over the Fermi surface are at 300 K, without spin–orbit coupling. The plasma frequency is Drude's, unscreened. All electrons are taken to have one mean free path λ, which isn't calculated. Correlations that make electrons heavier are left out."], "structure": {"cell": {"a": 14.944, "b": 4.548, "c": 11.614}, "sites": [["Ba", "4c", 0.0619, 0.25, 0.244], ["Ba", "4c", 0.3033, 0.25, 0.4869], ["Mg", "4c", 0.0602, 0.25, 0.5607], ["Mg", "4c", 0.3149, 0.25, 0.1903], ["Si", "4c", 0.0282, 0.25, 0.9678], ["Si", "4c", 0.1093, 0.25, 0.7936], ["Si", "4c", 0.2738, 0.25, 0.7871], ["Si", "4c", 0.3701, 0.25, 0.9608]], "relaxed_in": "r²SCAN", "starting_structure": "a calculated one from the Alexandria database"}, "values": {"plasma_frequency_eV": 1.95, "rms_fermi_velocity_1e5_m_per_s": 4.36, "resistivity_times_mean_free_path_1e-16_ohm_m2": 63.0, "lowest_plasma_frequency_eV": 0.92, "highest_plasma_frequency_eV": 3.06, "resistivity_times_mean_free_path_along_best_axis_1e-16_ohm_m2": 28.1, "resistivity_times_mean_free_path_along_worst_axis_1e-16_ohm_m2": 183}, "ground_state": {"method": "r²SCAN", "program": "dft", "energy_above_hull_meV_per_atom": 8, "magnetic_order": "none"}, "notes_on_the_results": {"notes": ["The plasma frequency is 3.06 eV along b, 1.07 along a and 0.92 along c, with a root mean square of 1.95. On their own k-mesh, these sums have 0.19 states per eV and atom at the Fermi level.", "The resistivity times λ is 28.1 × 10⁻¹⁶ Ω m² along b, 152 along a and 183 along c, with a harmonic mean of 63.0."]}, "run_times": {"this_property": ["r²SCAN single point with band energies, 13 runs (32 atoms, 72 k-points): from 23 s (bands at 28 k-points) to 2.8 min (bands at 870 k-points) on 16 vCPUs (AMD EPYC), summing to 22 min.", "BoltzTraP2, band interpolation and Boltzmann transport, 6 runs (32 atoms, 8 bands): from 2 s (28 irreducible k-points) to 28 s (2,283 irreducible k-points) on 4 vCPUs (AMD EPYC), summing to 42 s.", "Together these used 6.0 vCPU-hours."]}}